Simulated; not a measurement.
{"formula": "Fe2Ge", "space_group": "Pnma", "property": "magnetocrystalline anisotropy and orbital moments", "method": {"name": "r²SCAN with spin–orbit coupling, in the projected form, by second variation, summed by tetrahedra, without the spins' canting", "program": "dft", "known_error": "On 20 ferromagnetic metals in our tests, given their measured structures and orders, it had the measured easy direction for 16 and the anisotropy constant within a factor of two for 10, but another order can reverse its sign. r²SCAN has no unique form for spins that can tilt. On 60 random magnets with small cells, in the DFT code but with smearing, older PAW data and coarser k-meshes, the spin–orbit part in its multicollinear form, which we trust less, differed from the projected form's by a median of 21%, and had the other sign for 6."}, "notes": ["The anisotropy is for 0 K, and includes the dipolar energy. We haven't tested the orbital moments against measurements.", "An element's sites are numbered as they come in the structure.", "The remaining notes are on the crystal's structure and ground state.", "r²SCAN puts the magnetic metals Cr, Fe and Co too low in energy beside many of their compounds, so one that has been made can seem unstable, most of all where that element is among its competing phases.", "r²SCAN can give a metal moments that are too large, or that the real one lacks, and can choose the wrong order."], "caution": "Some of these results are doubtful; see the notes after them.", "structure": {"cell": {"a": 6.119, "b": 3.077, "c": 8.095}, "sites": [["Fe", "4c", 0.1064, 0.25, 0.2277], ["Fe", "4c", 0.1125, 0.25, 0.5911], ["Ge", "4c", 0.1749, 0.25, 0.9072]], "relaxed_in": "r²SCAN", "starting_structure": "a calculated one from the Alexandria database"}, "values": {"anisotropy_constant_MJ_per_m3": 0.025, "anisotropy_energy_meV_per_magnetic_atom": 0.0029, "easy_axis": "b", "hard_axis": "c", "direction_is_clear_of_the_k_point_error": false, "spin_magnetisation_T": 1.51, "orbital_moments_μB": {"spins along b": {"Fe1": 0.056, "Fe2": 0.056}, "spins along a": {"Fe1": 0.058, "Fe2": 0.053}}}, "ground_state": {"method": "r²SCAN", "program": "dft", "energy_above_hull_meV_per_atom": 87, "magnetic_order": "ferromagnetic"}, "notes_on_the_results": {"notes": ["Spin–orbit coupling is added to the collinear state by second variation. In r²SCAN the spin moments within atomic spheres are Fe1 2.51, Fe2 2.71, Ge −0.10 μB.", "The easiest direction comes out as b. Spins along a cost 0.0029 meV per magnetic atom more, and along c, the hardest, 0.0547. The barrier between the first two is K = 0.025 MJ/m³, to within about 0.016 from the k-points and how they are summed. K is too near its error, so which direction is easier isn't settled.", "In meV per magnetic atom, the energy along a less that along b is made of −0.0152 from spin–orbit coupling in second variation with smearing, +0.0038 from removing the smearing and +0.0143 from the dipolar fields between the atoms (without a sample's shape). Half the change in each element's spin–orbit energy is Fe −0.0070, Ge −0.0066. That splits what two elements cause together equally between them, and would add up to the first part if second order were exact.", "Orbital moments are means over a site's atoms, projected on orthogonalised (Löwdin) atomic orbitals, in second variation, and positive where parallel to the atom's spin.", "The anisotropy field 2|K|/M would be 0.041 T and the hardness 0.12, but no field, magnetic hardness or energy product is given as a value, since K's sign isn't settled.", "The dipolar part is summed over the spin density of the run without spin–orbit coupling. It leaves out each atom's field on itself, taking an atom to be all the points that lie nearest to it. With touching spheres as the atoms, it would be +0.0135 meV per magnetic atom, in place of +0.0143.", "In its projected form, r²SCAN sees the spin density only along the direction that is being tested, so a tilt of the spins away from that direction has no exchange field. Symmetry lets the spins cant when they lie along some of these directions. The projected form leaves out the energy of that canting, which can exceed the whole anisotropy, and reverse its sign.", "The finest k-mesh has 2,880 points. The directions' energies are summed on it by tetrahedra, which have no smearing but converge more slowly with the k-mesh. The density, the spin and orbital moments and the elements' shares have a Gaussian smearing of 0.1 eV. The PAW data and the cutoff, of 561 eV, are the defaults of the DFT code.", "The remaining notes are on the crystal's structure and ground state.", "The crystal's relaxation moved far from the starting structure."]}, "run_times": {"this_property": ["r²SCAN single point (12 atoms, 360 k-points, spin-polarised): 31 s on 8 vCPUs (Intel Xeon).", "NumPy and SciPy, dipolar sum over the spin density: 4 s on 8 vCPUs (Intel Xeon).", "r²SCAN single point with force-theorem magnetic anisotropy, continued from the converged state (12 atoms, 360 k-points, 2,880-point k-mesh for the non-self-consistent bands, spin-polarised): 5.2 min on 8 vCPUs (Intel Xeon).", "Together these used 46 vCPU-minutes."]}}